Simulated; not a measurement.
{"formula": "CuInTiS3", "space_group": "Cmcm", "property": "Bader charges", "method": {"name": "r²SCAN, with Bader's analysis of the density", "program": "our DFT code", "known_error": "In our tests on over 100 crystals, our DFT code's and VASP's mean charges of an element differed by 0.01 e in the median, and by about 0.3 e at most, in perchlorates, where our DFT code's match a calculation with all the electrons."}, "notes": ["A Bader charge is not an oxidation state: in a salt it's usually smaller, and in an alloy it also counts how the atoms share the space.", "Our own script averages the atoms' charges, and gives any maximum of the density on a bond between two like atoms of a non-metal or metalloid to those atoms.", "Electrons between the atoms, as in an electride, count as an atom's unless the density has a maximum there.", "The remaining notes are on the crystal's structure and ground state.", "r²SCAN puts Cu's and Ag's filled d levels too high, so such a compound's gap is typically 0.6 to 1.1 eV too narrow, and can close."], "structure": {"cell": {"a": 3.555, "b": 13.75, "c": 9.448}, "sites": [["Cu", "4c", 0, 0.4586, 0.25], ["In", "4c", 0, 0.7379, 0.25], ["Ti", "4a", 0, 0, 0], ["S", "4c", 0, 0.0622, 0.25], ["S", "8f", 0, 0.378, 0.0442]], "relaxed_in": "r²SCAN", "starting_structure": "a calculated one from the Open Quantum Materials Database"}, "values": {"mean_charges_e": {"Cu": 0.49, "In": 0.81, "Ti": 1.82, "S": -1.04}, "mean_basin_volumes_Å3": {"Cu": 11.6, "In": 23.9, "Ti": 9.2, "S": 23.6}}, "ground_state": {"method": "r²SCAN", "program": "our DFT code", "energy_above_hull_meV_per_atom": 95, "magnetic_order": "none"}, "run_times": {"this_property": ["Our DFT code, r²SCAN single point with Bader charges (12 atoms, 432 k-points): 15 s on 16 vCPUs (AMD EPYC)."]}}